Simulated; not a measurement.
{"formula": "Ag2FeF6", "space_group": "C2/m", "property": "magnetic moments under pressure", "method": {"name": "r²SCAN+U (U = 2.5 eV on Fe), from cells of slightly less and more volume with the shape and atoms relaxed, at 0 K", "program": "dft", "known_error": "In our tests of r²SCAN on three strongly magnetic metals, the net moment's fall with pressure was within 12% of the measured one in two of them, but three times too small in YFe₂, and in 29 crystals whose d ln m/d ln V was 1 or more, another meta-GGA found no magnetic order in half, and typically differed by a factor of two in the rest."}, "notes": ["The remaining notes are on the crystal's structure and ground state.", "r²SCAN+U can choose the wrong magnetic order, or give one to a crystal that really has none."], "caution": "Some of these results are doubtful; see the notes after them.", "structure": {"cell": {"a": 5.479, "b": 9.457, "c": 4.752, "beta": 94.23}, "sites": [["Ag", "4g", 0, 0.3438, 0], ["Fe", "2c", 0, 0, 0.5], ["F", "4i", 0.2789, 0, 0.2832], ["F", "8j", 0.1554, 0.1467, 0.7389]], "relaxed_in": "r²SCAN+U (U = 2.5 eV on Fe)", "starting_structure": "a calculated one, made by putting other elements into a structure from the Materials Project or the Crystallography Open Database and relaxing it with the learned potential PET-OMat"}, "values": {"log_moment_slope_with_log_volume": 0.06, "hydrostatic_bulk_modulus_GPa": 81.1}, "ground_state": {"method": "r²SCAN+U", "program": "dft", "energy_above_hull_meV_per_atom": 39, "magnetic_order": "ferrimagnetic"}, "notes_on_the_results": {"notes": ["With 2% less and more volume (steps of 0.02 in ln V), and the shape and atoms relaxed, in the same magnetic order, the pressure changes by +1.72 and −1.52 GPa, which is a bulk modulus of 81.1 GPa. Each 1% of volume changes a by 0.09%, b by 0.51% and c by 0.40%, and the angles too.", "The integral of the spin density's size, which is 0.60 μB per atom, changes by −0.13% when squeezed and by +0.10% when stretched, so d ln m/d ln V is 0.06. The net moment doesn't change.", "In this method a strain lowers the structure's energy, so it is mechanically unstable, and these results are for it with its symmetry kept.", "The remaining notes are on the crystal's structure and ground state.", "Another structure of this formula, one from OQMD in space group P4_2/mnm, lies 15 meV per atom below the crystal.", "The crystal comes out as a metal with its U, which suits insulators: a U favours moments, and an order of charges or orbitals that would open a gap can be missed."]}, "run_times": {"this_property": ["r²SCAN+U relaxation in a fixed cell, 9 runs (9 atoms, 768 k-points, spin-polarised): from 22 s (1 step) to 50 s (5 steps) on 16 vCPUs (AMD EPYC), summing to 5.5 min."]}}